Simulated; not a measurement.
{"material": "amorphous Nb₀.₅Sc₀.₅O₁.₂₂N₀.₅₂ on GaN", "family": "amorphous insulators on GaN and silicon carbide", "design": {"channel": "GaN", "host": "Sc", "guest": "Nb", "share": 0.5, "nitrogen": 0.3}, "what": "one periodic stack of amorphous Nb₀.₅Sc₀.₅O₁.₂₂N₀.₅₂ and GaN(0001), with two interfaces", "formula": "Ga120Nb21Sc21H18N144O57", "method": "Quenched from the melt with the learned potential PET-MAD, and partly relaxed in r²SCAN with the channel's inner planes held. The barriers use this stack's line-up, HSE06 edges for the channel, and dielectric-dependent PBE0 edges for the vibrating glass. The channel is two mirrored halves, whose backs are capped with hydrogen and face each other across a gap.", "check_against_measurements": {"summary": "Barriers for holes were compared with 18 photoemission values from three groups, mostly of simple oxides on GaN. A change of insulator within one group's values was 0.63 eV off, against 1.03 eV for predicting no change, but among the metal oxides alone it was hardly better than predicting no change. Barriers for electrons failed the same check (1.6 eV off, no better than no change), and oxynitrides, the interface's own dipole and the other properties are unchecked.", "properties": {"barrier for holes": {"bar": "missed, with an error in a change of 0.63 eV, where 0.5 was allowed and predicting no change gives 1.03", "least_change_taken_as_resolved": "0.65 eV"}}, "failed": {"barrier for electrons": "an error in a change of 1.63 eV, against a bar of 0.50 and 1.60 for predicting no change"}}, "caveats": ["The hybrid's gaps of these glasses can miss those of real films by about 2 eV either way. Silica's is 9.9 eV against a measured 8.9 (Afanas'ev and Stesmans, 2000), and MgO's barriers on GaN are 2.3 eV for holes and 0.1 for electrons, against a measured 1.2 and 2.8 (Supardan and colleagues, 2019)."], "caution": "Some of these results are doubtful; see the notes after them.", "quench_ps": 13.8, "barriers_ev": {"electrons": 0.287, "holes": 0.22}, "r2scan_gap_at_one_k_point_ev": 2.084, "largest_force_left_ev_angstrom": 0.137, "structure_from_learned_potential": {"lattice_angstrom": [[9.567, 5.524, 0.0], [-9.567, 5.524, 0.0], [0.0, 0.0, 47.048]], "sites_fractional": [["Ga", 0.9967, 0.5, 0.5935], ["Ga", 0.1656, 0.8351, 0.5984], ["Ga", 0.9984, 0.0019, 0.5965], ["Ga", 0.1643, 0.3317, 0.5957], ["Ga", 0.3285, 0.6637, 0.5961], ["Ga", 0.3307, 0.1708, 0.5949], ["Ga", 0.5019, 0.5008, 0.5969], ["Ga", 0.6638, 0.8339, 0.5952], ["Ga", 0.4955, 0.0042, 0.5968], ["Ga", 0.6628, 0.3338, 0.5958], ["Ga", 0.8327, 0.6685, 0.5948], ["Ga", 0.8293, 0.1642, 0.5971], ["N", 0.1648, 0.6675, 0.5828], ["N", 0.3295, 0.0019, 0.5827], ["N", 0.1628, 0.1676, 0.5819], ["N", 0.3329, 0.4993, 0.5836], ["N", 0.4933, 0.8332, 0.5835], ["N", 0.4995, 0.3356, 0.5818], ["N", 0.6653, 0.6687, 0.5822], ["N", 0.8314, 0.0005, 0.5824], ["N", 0.6647, 0.167, 0.583], ["N", 0.8304, 0.499, 0.5821], ["N", 0.0004, 0.8359, 0.5832], ["N", 0.997, 0.3312, 0.5828], ["Ga", 0.167, 0.6678, 0.5411], ["Ga", 0.3327, 0.9999, 0.5414], ["Ga", 0.166, 0.1665, 0.5408], ["Ga", 0.3338, 0.4999, 0.5414], ["Ga", 0.499, 0.8336, 0.5414], ["Ga", 0.5001, 0.3338, 0.5408], ["Ga", 0.6662, 0.6668, 0.5409], ["Ga", 0.8335, 0.0004, 0.5412], ["Ga", 0.6664, 0.1665, 0.5414], ["Ga", 0.8323, 0.4995, 0.5406], ["Ga", 0.0008, 0.8342, 0.5415], ["Ga", 0.9993, 0.3321, 0.5411], ["N", 0.0, 0.5, 0.5276], ["N", 0.1667, 0.8333, 0.5276], ["N", 0.0, 0.0, 0.5276], ["N", 0.1667, 0.3333, 0.5276], ["N", 0.3333, 0.6667, 0.5276], ["N", 0.3333, 0.1667, 0.5276], ["N", 0.5, 0.5, 0.5276], ["N", 0.6667, 0.8333, 0.5276], ["N", 0.5, 0.0, 0.5276], ["N", 0.6667, 0.3333, 0.5276], ["N", 0.8333, 0.6667, 0.5276], ["N", 0.8333, 0.1667, 0.5276], ["Ga", 0.0, 0.5, 0.486], ["Ga", 0.1667, 0.8333, 0.486], ["Ga", 0.0, 0.0, 0.486], ["Ga", 0.1667, 0.3333, 0.486], ["Ga", 0.3333, 0.6667, 0.486], ["Ga", 0.3333, 0.1667, 0.486], ["Ga", 0.5, 0.5, 0.486], ["Ga", 0.6667, 0.8333, 0.486], ["Ga", 0.5, 0.0, 0.486], ["Ga", 0.6667, 0.3333, 0.486], ["Ga", 0.8333, 0.6667, 0.486], ["Ga", 0.8333, 0.1667, 0.486], ["N", 0.1667, 0.6667, 0.4723], ["N", 0.3333, 1.0, 0.4723], ["N", 0.1667, 0.1667, 0.4723], ["N", 0.3333, 0.5, 0.4723], ["N", 0.5, 0.8333, 0.4723], ["N", 0.5, 0.3333, 0.4723], ["N", 0.6667, 0.6667, 0.4723], ["N", 0.8333, 1.0, 0.4723], ["N", 0.6667, 0.1667, 0.4723], ["N", 0.8333, 0.5, 0.4723], ["N", 0.0, 0.8333, 0.4723], ["N", 1.0, 0.3333, 0.4723], ["Ga", 0.1667, 0.6667, 0.4308], ["Ga", 0.3333, 1.0, 0.4308], ["Ga", 0.1667, 0.1667, 0.4308], ["Ga", 0.3333, 0.5, 0.4308], ["Ga", 0.5, 0.8333, 0.4308], ["Ga", 0.5, 0.3333, 0.4308], ["Ga", 0.6667, 0.6667, 0.4308], ["Ga", 0.8333, 1.0, 0.4308], ["Ga", 0.6667, 0.1667, 0.4308], ["Ga", 0.8333, 0.5, 0.4308], ["Ga", 0.0, 0.8333, 0.4308], ["Ga", 1.0, 0.3333, 0.4308], ["N", 0.0, 0.5, 0.4171], ["N", 0.1667, 0.8333, 0.4171], ["N", 0.0, 0.0, 0.4171], ["N", 0.1667, 0.3333, 0.4171], ["N", 0.3333, 0.6667, 0.4171], ["N", 0.3333, 0.1667, 0.4171], ["N", 0.5, 0.5, 0.4171], ["N", 0.6667, 0.8333, 0.4171], ["N", 0.5, 0.0, 0.4171], ["N", 0.6667, 0.3333, 0.4171], ["N", 0.8333, 0.6667, 0.4171], ["N", 0.8333, 0.1667, 0.4171], ["Ga", 0.0, 0.5, 0.3755], ["Ga", 0.1667, 0.8333, 0.3755], ["Ga", 0.0, 0.0, 0.3755], ["Ga", 0.1667, 0.3333, 0.3755], ["Ga", 0.3333, 0.6667, 0.3755], ["Ga", 0.3333, 0.1667, 0.3755], ["Ga", 0.5, 0.5, 0.3755], ["Ga", 0.6667, 0.8333, 0.3755], ["Ga", 0.5, 0.0, 0.3755], ["Ga", 0.6667, 0.3333, 0.3755], ["Ga", 0.8333, 0.6667, 0.3755], ["Ga", 0.8333, 0.1667, 0.3755], ["N", 0.1667, 0.6667, 0.3619], ["N", 0.3333, 1.0, 0.3619], ["N", 0.1667, 0.1667, 0.3619], ["N", 0.3333, 0.5, 0.3619], ["N", 0.5, 0.8333, 0.3619], ["N", 0.5, 0.3333, 0.3619], ["N", 0.6667, 0.6667, 0.3619], ["N", 0.8333, 1.0, 0.3619], ["N", 0.6667, 0.1667, 0.3619], ["N", 0.8333, 0.5, 0.3619], ["N", 0.0, 0.8333, 0.3619], ["N", 1.0, 0.3333, 0.3619], ["H", 0.3333, 1.0, 0.3403], ["H", 0.1667, 0.1667, 0.3403], ["H", 0.3333, 0.5, 0.3403], ["H", 0.5, 0.8333, 0.3403], ["H", 0.6667, 0.6667, 0.3403], ["H", 0.6667, 0.1667, 0.3403], ["H", 0.8333, 0.5, 0.3403], ["H", 0.0, 0.8333, 0.3403], ["H", 1.0, 0.3333, 0.3403], ["Ga", 0.0014, 0.5059, 0.9995], ["Ga", 0.1677, 0.8368, 0.999], ["Ga", 0.0005, 0.0043, 0.0012], ["Ga", 0.1639, 0.3351, 0.0008], ["Ga", 0.3342, 0.6706, 0.0018], ["Ga", 0.3349, 0.1735, 0.0008], ["Ga", 0.4992, 0.5039, 0.9979], ["Ga", 0.6679, 0.8371, 0.9983], ["Ga", 0.5013, 0.0042, 0.0016], ["Ga", 0.6673, 0.3397, 0.0004], ["Ga", 0.8319, 0.6717, 0.9971], ["Ga", 0.8385, 0.1763, 0.9994], ["N", 0.1678, 0.6725, 0.0136], ["N", 0.3336, 0.0035, 0.0133], ["N", 0.1656, 0.1701, 0.0146], ["N", 0.3334, 0.5021, 0.0132], ["N", 0.5035, 0.8383, 0.0143], ["N", 0.5016, 0.3391, 0.0137], ["N", 0.666, 0.6701, 0.0126], ["N", 0.8334, 0.0055, 0.0127], ["N", 0.6683, 0.1729, 0.0132], ["N", 0.834, 0.5063, 0.0127], ["N", 0.9991, 0.8346, 0.0129], ["N", 0.0015, 0.3405, 0.0145], ["Ga", 0.1665, 0.6674, 0.0551], ["Ga", 0.3329, 0.9999, 0.055], ["Ga", 0.1664, 0.1671, 0.0556], ["Ga", 0.334, 0.5, 0.055], ["Ga", 0.5014, 0.8341, 0.0554], ["Ga", 0.5004, 0.3344, 0.0551], ["Ga", 0.6668, 0.667, 0.0543], ["Ga", 0.8329, 0.0006, 0.0547], ["Ga", 0.6675, 0.168, 0.0551], ["Ga", 0.8337, 0.5014, 0.0546], ["Ga", 0.9995, 0.8326, 0.0547], ["Ga", 0.0003, 0.3344, 0.0554], ["N", 0.0, 0.5, 0.0688], ["N", 0.1667, 0.8333, 0.0688], ["N", 0.0, 0.0, 0.0688], ["N", 0.1667, 0.3333, 0.0688], ["N", 0.3333, 0.6667, 0.0688], ["N", 0.3333, 0.1667, 0.0688], ["N", 0.5, 0.5, 0.0688], ["N", 0.6667, 0.8333, 0.0688], ["N", 0.5, 0.0, 0.0688], ["N", 0.6667, 0.3333, 0.0688], ["N", 0.8333, 0.6667, 0.0688], ["N", 0.8333, 0.1667, 0.0688], ["Ga", 0.0, 0.5, 0.1104], ["Ga", 0.1667, 0.8333, 0.1104], ["Ga", 0.0, 0.0, 0.1104], ["Ga", 0.1667, 0.3333, 0.1104], ["Ga", 0.3333, 0.6667, 0.1104], ["Ga", 0.3333, 0.1667, 0.1104], ["Ga", 0.5, 0.5, 0.1104], ["Ga", 0.6667, 0.8333, 0.1104], ["Ga", 0.5, 0.0, 0.1104], ["Ga", 0.6667, 0.3333, 0.1104], ["Ga", 0.8333, 0.6667, 0.1104], ["Ga", 0.8333, 0.1667, 0.1104], ["N", 0.1667, 0.6667, 0.124], ["N", 0.3333, 1.0, 0.124], ["N", 0.1667, 0.1667, 0.124], ["N", 0.3333, 0.5, 0.124], ["N", 0.5, 0.8333, 0.124], ["N", 0.5, 0.3333, 0.124], ["N", 0.6667, 0.6667, 0.124], ["N", 0.8333, 1.0, 0.124], ["N", 0.6667, 0.1667, 0.124], ["N", 0.8333, 0.5, 0.124], ["N", 0.0, 0.8333, 0.124], ["N", 1.0, 0.3333, 0.124], ["Ga", 0.1667, 0.6667, 0.1656], ["Ga", 0.3333, 1.0, 0.1656], ["Ga", 0.1667, 0.1667, 0.1656], ["Ga", 0.3333, 0.5, 0.1656], ["Ga", 0.5, 0.8333, 0.1656], ["Ga", 0.5, 0.3333, 0.1656], ["Ga", 0.6667, 0.6667, 0.1656], ["Ga", 0.8333, 1.0, 0.1656], ["Ga", 0.6667, 0.1667, 0.1656], ["Ga", 0.8333, 0.5, 0.1656], ["Ga", 0.0, 0.8333, 0.1656], ["Ga", 1.0, 0.3333, 0.1656], ["N", 0.0, 0.5, 0.1792], ["N", 0.1667, 0.8333, 0.1792], ["N", 0.0, 0.0, 0.1792], ["N", 0.1667, 0.3333, 0.1792], ["N", 0.3333, 0.6667, 0.1792], ["N", 0.3333, 0.1667, 0.1792], ["N", 0.5, 0.5, 0.1792], ["N", 0.6667, 0.8333, 0.1792], ["N", 0.5, 0.0, 0.1792], ["N", 0.6667, 0.3333, 0.1792], ["N", 0.8333, 0.6667, 0.1792], ["N", 0.8333, 0.1667, 0.1792], ["Ga", 0.0, 0.5, 0.2208], ["Ga", 0.1667, 0.8333, 0.2208], ["Ga", 0.0, 0.0, 0.2208], ["Ga", 0.1667, 0.3333, 0.2208], ["Ga", 0.3333, 0.6667, 0.2208], ["Ga", 0.3333, 0.1667, 0.2208], ["Ga", 0.5, 0.5, 0.2208], ["Ga", 0.6667, 0.8333, 0.2208], ["Ga", 0.5, 0.0, 0.2208], ["Ga", 0.6667, 0.3333, 0.2208], ["Ga", 0.8333, 0.6667, 0.2208], ["Ga", 0.8333, 0.1667, 0.2208], ["N", 0.1667, 0.6667, 0.2344], ["N", 0.3333, 1.0, 0.2344], ["N", 0.1667, 0.1667, 0.2344], ["N", 0.3333, 0.5, 0.2344], ["N", 0.5, 0.8333, 0.2344], ["N", 0.5, 0.3333, 0.2344], ["N", 0.6667, 0.6667, 0.2344], ["N", 0.8333, 1.0, 0.2344], ["N", 0.6667, 0.1667, 0.2344], ["N", 0.8333, 0.5, 0.2344], ["N", 0.0, 0.8333, 0.2344], ["N", 1.0, 0.3333, 0.2344], ["H", 0.3333, 1.0, 0.2561], ["H", 0.1667, 0.1667, 0.2561], ["H", 0.3333, 0.5, 0.2561], ["H", 0.5, 0.8333, 0.2561], ["H", 0.6667, 0.6667, 0.2561], ["H", 0.6667, 0.1667, 0.2561], ["H", 0.8333, 0.5, 0.2561], ["H", 0.0, 0.8333, 0.2561], ["H", 1.0, 0.3333, 0.2561], ["Nb", 0.0321, 0.3901, 0.9379], ["Nb", 0.8251, 0.115, 0.8915], ["O", 0.5113, 0.3595, 0.6844], ["O", 0.8119, 0.8843, 0.7378], ["O", 0.6912, 0.7203, 0.9045], ["N", 0.6355, 0.9163, 0.688], ["N", 0.3768, 0.7459, 0.851], ["N", 0.544, 0.6055, 0.8499], ["O", 0.5041, 0.1397, 0.9087], ["N", 0.8646, 0.293, 0.9105], ["Sc", 0.2469, 0.6009, 0.8869], ["Sc", 0.309, 0.345, 0.9343], ["N", 0.2183, 0.4651, 0.8476], ["O", 0.5227, 0.0083, 0.9612], ["O", 0.4705, 0.796, 0.7401], ["O", 0.4901, 0.748, 0.7952], ["O", 0.2104, 0.4429, 0.9137], ["O", 0.8126, 0.5499, 0.9057], ["O", 0.7039, 0.6838, 0.6829], ["Sc", 0.7955, 0.3024, 0.6611], ["O", 0.6523, 0.3285, 0.6356], ["Nb", 0.0548, 0.4142, 0.8298], ["O", 0.6646, 0.3475, 0.9587], ["O", 0.1408, 0.88, 0.8429], ["O", 0.2643, 0.0659, 0.6795], ["O", 0.5367, 0.513, 0.6353], ["Sc", 0.0841, 0.3669, 0.7178], ["O", 0.803, 0.4762, 0.6802], ["O", 0.0418, 0.8673, 0.9098], ["Sc", 0.675, 0.1832, 0.9387], ["Nb", 0.6568, 0.5005, 0.9395], ["O", 0.8244, 0.6472, 0.6334], ["O", 0.0018, 0.4847, 0.6339], ["N", 0.7081, 0.085, 0.8033], ["O", 0.2098, 0.151, 0.9112], ["O", 0.1619, 0.8492, 0.9585], ["Nb", 0.6726, 0.2362, 0.8217], ["N", 0.3193, 0.1583, 0.8606], ["O", 0.3688, 0.8624, 0.6905], ["Sc", 0.0026, 0.6797, 0.932], ["N", 0.9397, 0.421, 0.7424], ["O", 0.2406, 0.353, 0.6937], ["N", 0.1742, 0.8324, 0.6383], ["O", 0.3444, 0.4593, 0.7944], ["Sc", 0.208, 0.2679, 0.7838], ["N", 0.1304, 0.7091, 0.7423], ["N", 0.4983, 0.4877, 0.9571], ["Nb", 0.2764, 0.707, 0.7227], ["N", 0.3361, 0.252, 0.7468], ["O", 0.9535, 0.6673, 0.7936], ["N", 0.0182, 0.5224, 0.9592], ["Sc", 0.3283, 0.0466, 0.8259], ["N", 0.8216, 0.6685, 0.9555], ["O", 0.1393, 0.5386, 0.7945], ["O", 0.2491, 0.5322, 0.7395], ["O", 0.9996, 0.029, 0.6355], ["Sc", 0.1657, 0.1677, 0.6597], ["Nb", 0.8598, 0.0872, 0.83], ["Nb", 0.686, 0.5432, 0.6592], ["O", 0.003, 0.994, 0.9608], ["O", 0.4148, 0.7742, 0.9062], ["Nb", 0.988, 0.0258, 0.7284], ["O", 0.8318, 0.6744, 0.8521], ["O", 0.6494, 0.0113, 0.9117], ["O", 0.2348, 0.1098, 0.7949], ["Nb", 0.1921, 0.8687, 0.6752], ["O", 0.0254, 0.2025, 0.7474], ["N", 0.5104, 0.5582, 0.7287], ["Sc", 0.8795, 0.4464, 0.8825], ["Sc", 0.9649, 0.5721, 0.705], ["N", 0.5318, 0.4192, 0.8998], ["O", 0.0157, 0.7612, 0.6916], ["O", 0.8512, 0.2176, 0.961], ["O", 0.5166, 0.0809, 0.8488], ["N", 0.9323, 0.0433, 0.9018], ["Sc", 0.4887, 0.8458, 0.6538], ["Nb", 0.9899, 0.7037, 0.8334], ["O", 0.3138, 0.646, 0.6377], ["Sc", 0.837, 0.8606, 0.9325], ["Nb", 0.5072, 0.841, 0.9431], ["Nb", 0.3019, 0.0673, 0.7578], ["O", 0.656, 0.8529, 0.6339], ["O", 0.8201, 0.1584, 0.6368], ["Nb", 0.4069, 0.3793, 0.7139], ["O", 0.3289, 0.1983, 0.6332], ["N", 0.1637, 0.5983, 0.6908], ["Nb", 0.4907, 0.2399, 0.8791], ["O", 0.5345, 0.2298, 0.8019], ["O", 0.6836, 0.0833, 0.7458], ["Sc", 0.8515, 0.2273, 0.7696], ["N", 0.3078, 0.1752, 0.9617], ["O", 0.7126, 0.9791, 0.8583], ["N", 0.6671, 0.8431, 0.9571], ["N", 0.9874, 0.0687, 0.6915], ["Sc", 0.5288, 0.9384, 0.7781], ["O", 0.8405, 0.3654, 0.7993], ["O", 0.3594, 0.7036, 0.9631], ["Sc", 0.6451, 0.7656, 0.7136], ["Nb", 0.1431, 0.4871, 0.6549], ["Sc", 0.4242, 0.6017, 0.7637], ["Nb", 0.6591, 0.5909, 0.8769], ["Sc", 0.8212, 0.9979, 0.6577], ["O", 0.9827, 0.3468, 0.6811], ["Nb", 0.5731, 0.027, 0.7106], ["O", 0.365, 0.9657, 0.7873], ["O", 0.4852, 0.0092, 0.6364], ["O", 0.0677, 0.5712, 0.9047], ["Sc", 0.4705, 0.1805, 0.6583], ["Sc", 0.0971, 0.0224, 0.8771], ["O", 0.4151, 0.0308, 0.7335], ["Nb", 0.4049, 0.6209, 0.8298], ["O", 0.1468, 0.3296, 0.9612], ["O", 0.1241, 0.9715, 0.7404], ["N", 0.6253, 0.173, 0.6867], ["O", 0.0098, 0.2414, 0.8019], ["Nb", 0.0231, 0.5665, 0.7705], ["N", 0.014, 0.556, 0.8468], ["O", 0.9764, 0.0196, 0.8402], ["N", 0.9003, 0.2469, 0.8528], ["Nb", 0.1712, 0.0227, 0.9426], ["O", 0.6821, 0.3505, 0.857], ["O", 0.1646, 0.3421, 0.6367], ["Sc", 0.5138, 0.9194, 0.873]]}, "structure_after_r2scan": {"lattice_angstrom": [[9.567, 5.524, 0.0], [-9.567, 5.524, 0.0], [0.0, 0.0, 47.048]], "sites_fractional": [["Ga", 0.9983, 0.4986, 0.5941], ["Ga", 0.1676, 0.8334, 0.5991], ["Ga", 0.0, 0.9995, 0.5967], ["Ga", 0.1659, 0.3296, 0.5961], ["Ga", 0.3303, 0.6624, 0.5958], ["Ga", 0.3323, 0.1683, 0.5952], ["Ga", 0.5041, 0.4988, 0.5974], ["Ga", 0.6659, 0.8321, 0.5953], ["Ga", 0.4973, 0.0019, 0.5968], ["Ga", 0.6643, 0.3312, 0.5961], ["Ga", 0.8341, 0.6661, 0.5952], ["Ga", 0.8312, 0.162, 0.5975], ["N", 0.1661, 0.6662, 0.5829], ["N", 0.3311, 0.9998, 0.5828], ["N", 0.1646, 0.1659, 0.5822], ["N", 0.3347, 0.4973, 0.5837], ["N", 0.4956, 0.8317, 0.5834], ["N", 0.5009, 0.3335, 0.5821], ["N", 0.667, 0.6666, 0.5824], ["N", 0.8333, 0.9989, 0.5825], ["N", 0.6668, 0.1652, 0.583], ["N", 0.8319, 0.497, 0.5823], ["N", 0.002, 0.8336, 0.5835], ["N", 0.999, 0.3299, 0.583], ["Ga", 0.1669, 0.6677, 0.5413], ["Ga", 0.3328, 0.9997, 0.5416], ["Ga", 0.1662, 0.1665, 0.541], ["Ga", 0.3339, 0.4995, 0.5416], ["Ga", 0.4993, 0.8336, 0.5415], ["Ga", 0.5003, 0.3336, 0.5411], ["Ga", 0.6665, 0.6665, 0.5412], ["Ga", 0.8338, 0.0003, 0.5413], ["Ga", 0.6668, 0.1664, 0.5415], ["Ga", 0.8326, 0.4993, 0.5409], ["Ga", 0.001, 0.8339, 0.5417], ["Ga", 0.9996, 0.3321, 0.5413], ["N", 0.0, 0.5, 0.5276], ["N", 0.1667, 0.8333, 0.5276], ["N", 0.0, 0.0, 0.5276], ["N", 0.1667, 0.3333, 0.5276], ["N", 0.3333, 0.6667, 0.5276], ["N", 0.3333, 0.1667, 0.5276], ["N", 0.5, 0.5, 0.5276], ["N", 0.6667, 0.8333, 0.5276], ["N", 0.5, 0.0, 0.5276], ["N", 0.6667, 0.3333, 0.5276], ["N", 0.8333, 0.6667, 0.5276], ["N", 0.8333, 0.1667, 0.5276], ["Ga", 0.0, 0.5, 0.486], ["Ga", 0.1667, 0.8333, 0.486], ["Ga", 0.0, 0.0, 0.486], ["Ga", 0.1667, 0.3333, 0.486], ["Ga", 0.3333, 0.6667, 0.486], ["Ga", 0.3333, 0.1667, 0.486], ["Ga", 0.5, 0.5, 0.486], ["Ga", 0.6667, 0.8333, 0.486], ["Ga", 0.5, 0.0, 0.486], ["Ga", 0.6667, 0.3333, 0.486], ["Ga", 0.8333, 0.6667, 0.486], ["Ga", 0.8333, 0.1667, 0.486], ["N", 0.1667, 0.6667, 0.4723], ["N", 0.3333, 1.0, 0.4723], ["N", 0.1667, 0.1667, 0.4723], ["N", 0.3333, 0.5, 0.4723], ["N", 0.5, 0.8333, 0.4723], ["N", 0.5, 0.3333, 0.4723], ["N", 0.6667, 0.6667, 0.4723], ["N", 0.8333, 1.0, 0.4723], ["N", 0.6667, 0.1667, 0.4723], ["N", 0.8333, 0.5, 0.4723], ["N", 0.0, 0.8333, 0.4723], ["N", 1.0, 0.3333, 0.4723], ["Ga", 0.1667, 0.6667, 0.4308], ["Ga", 0.3333, 1.0, 0.4308], ["Ga", 0.1667, 0.1667, 0.4308], ["Ga", 0.3333, 0.5, 0.4308], ["Ga", 0.5, 0.8333, 0.4308], ["Ga", 0.5, 0.3333, 0.4308], ["Ga", 0.6667, 0.6667, 0.4308], ["Ga", 0.8333, 1.0, 0.4308], ["Ga", 0.6667, 0.1667, 0.4308], ["Ga", 0.8333, 0.5, 0.4308], ["Ga", 0.0, 0.8333, 0.4308], ["Ga", 1.0, 0.3333, 0.4308], ["N", 0.0, 0.5, 0.4171], ["N", 0.1667, 0.8333, 0.4171], ["N", 0.0, 0.0, 0.4171], ["N", 0.1667, 0.3333, 0.4171], ["N", 0.3333, 0.6667, 0.4171], ["N", 0.3333, 0.1667, 0.4171], ["N", 0.5, 0.5, 0.4171], ["N", 0.6667, 0.8333, 0.4171], ["N", 0.5, 0.0, 0.4171], ["N", 0.6667, 0.3333, 0.4171], ["N", 0.8333, 0.6667, 0.4171], ["N", 0.8333, 0.1667, 0.4171], ["Ga", 0.0, 0.5, 0.3755], ["Ga", 0.1667, 0.8333, 0.3755], ["Ga", 0.0, 0.0, 0.3755], ["Ga", 0.1667, 0.3333, 0.3755], ["Ga", 0.3333, 0.6667, 0.3755], ["Ga", 0.3333, 0.1667, 0.3755], ["Ga", 0.5, 0.5, 0.3755], ["Ga", 0.6667, 0.8333, 0.3755], ["Ga", 0.5, 0.0, 0.3755], ["Ga", 0.6667, 0.3333, 0.3755], ["Ga", 0.8333, 0.6667, 0.3755], ["Ga", 0.8333, 0.1667, 0.3755], ["N", 0.1667, 0.6667, 0.3619], ["N", 0.3333, 1.0, 0.3619], ["N", 0.1667, 0.1667, 0.3619], ["N", 0.3333, 0.5, 0.3619], ["N", 0.5, 0.8333, 0.3619], ["N", 0.5, 0.3333, 0.3619], ["N", 0.6667, 0.6667, 0.3619], ["N", 0.8333, 1.0, 0.3619], ["N", 0.6667, 0.1667, 0.3619], ["N", 0.8333, 0.5, 0.3619], ["N", 0.0, 0.8333, 0.3619], ["N", 1.0, 0.3333, 0.3619], ["H", 0.3333, 1.0, 0.3403], ["H", 0.1667, 0.1667, 0.3403], ["H", 0.3333, 0.5, 0.3403], ["H", 0.5, 0.8333, 0.3403], ["H", 0.6667, 0.6667, 0.3403], ["H", 0.6667, 0.1667, 0.3403], ["H", 0.8333, 0.5, 0.3403], ["H", 0.0, 0.8333, 0.3403], ["H", 1.0, 0.3333, 0.3403], ["Ga", 0.0016, 0.5016, 0.9995], ["Ga", 0.1674, 0.8329, 0.9993], ["Ga", 0.0006, 0.0006, 0.0013], ["Ga", 0.1641, 0.3315, 0.0011], ["Ga", 0.3344, 0.6679, 0.0016], ["Ga", 0.3343, 0.1689, 0.0009], ["Ga", 0.4995, 0.5, 0.9978], ["Ga", 0.6682, 0.8334, 0.9987], ["Ga", 0.5022, 0.0006, 0.0015], ["Ga", 0.6672, 0.3362, 0.9999], ["Ga", 0.8324, 0.6673, 0.9972], ["Ga", 0.8385, 0.1728, 0.9999], ["N", 0.1679, 0.6689, 0.0137], ["N", 0.3343, 0.9995, 0.0134], ["N", 0.1655, 0.1665, 0.0147], ["N", 0.3339, 0.4995, 0.0131], ["N", 0.5036, 0.8351, 0.0144], ["N", 0.5016, 0.3353, 0.0137], ["N", 0.6664, 0.6664, 0.0127], ["N", 0.8339, 0.0024, 0.0129], ["N", 0.6685, 0.1701, 0.0132], ["N", 0.8342, 0.5022, 0.0128], ["N", 0.9994, 0.8315, 0.0131], ["N", 0.0019, 0.3371, 0.0147], ["Ga", 0.1665, 0.667, 0.0551], ["Ga", 0.3331, 0.9996, 0.055], ["Ga", 0.1663, 0.1667, 0.0556], ["Ga", 0.334, 0.4998, 0.0549], ["Ga", 0.5012, 0.8337, 0.0554], ["Ga", 0.5006, 0.3342, 0.055], ["Ga", 0.6668, 0.6664, 0.0543], ["Ga", 0.833, 0.0002, 0.0548], ["Ga", 0.6672, 0.1677, 0.055], ["Ga", 0.8336, 0.5009, 0.0545], ["Ga", 0.9994, 0.8321, 0.0547], ["Ga", 0.0003, 0.3341, 0.0555], ["N", 0.0, 0.5, 0.0688], ["N", 0.1667, 0.8333, 0.0688], ["N", 0.0, 0.0, 0.0688], ["N", 0.1667, 0.3333, 0.0688], ["N", 0.3333, 0.6667, 0.0688], ["N", 0.3333, 0.1667, 0.0688], ["N", 0.5, 0.5, 0.0688], ["N", 0.6667, 0.8333, 0.0688], ["N", 0.5, 0.0, 0.0688], ["N", 0.6667, 0.3333, 0.0688], ["N", 0.8333, 0.6667, 0.0688], ["N", 0.8333, 0.1667, 0.0688], ["Ga", 0.0, 0.5, 0.1104], ["Ga", 0.1667, 0.8333, 0.1104], ["Ga", 0.0, 0.0, 0.1104], ["Ga", 0.1667, 0.3333, 0.1104], ["Ga", 0.3333, 0.6667, 0.1104], ["Ga", 0.3333, 0.1667, 0.1104], ["Ga", 0.5, 0.5, 0.1104], ["Ga", 0.6667, 0.8333, 0.1104], ["Ga", 0.5, 0.0, 0.1104], ["Ga", 0.6667, 0.3333, 0.1104], ["Ga", 0.8333, 0.6667, 0.1104], ["Ga", 0.8333, 0.1667, 0.1104], ["N", 0.1667, 0.6667, 0.124], ["N", 0.3333, 1.0, 0.124], ["N", 0.1667, 0.1667, 0.124], ["N", 0.3333, 0.5, 0.124], ["N", 0.5, 0.8333, 0.124], ["N", 0.5, 0.3333, 0.124], ["N", 0.6667, 0.6667, 0.124], ["N", 0.8333, 1.0, 0.124], ["N", 0.6667, 0.1667, 0.124], ["N", 0.8333, 0.5, 0.124], ["N", 0.0, 0.8333, 0.124], ["N", 1.0, 0.3333, 0.124], ["Ga", 0.1667, 0.6667, 0.1656], ["Ga", 0.3333, 1.0, 0.1656], ["Ga", 0.1667, 0.1667, 0.1656], ["Ga", 0.3333, 0.5, 0.1656], ["Ga", 0.5, 0.8333, 0.1656], ["Ga", 0.5, 0.3333, 0.1656], ["Ga", 0.6667, 0.6667, 0.1656], ["Ga", 0.8333, 1.0, 0.1656], ["Ga", 0.6667, 0.1667, 0.1656], ["Ga", 0.8333, 0.5, 0.1656], ["Ga", 0.0, 0.8333, 0.1656], ["Ga", 1.0, 0.3333, 0.1656], ["N", 0.0, 0.5, 0.1792], ["N", 0.1667, 0.8333, 0.1792], ["N", 0.0, 0.0, 0.1792], ["N", 0.1667, 0.3333, 0.1792], ["N", 0.3333, 0.6667, 0.1792], ["N", 0.3333, 0.1667, 0.1792], ["N", 0.5, 0.5, 0.1792], ["N", 0.6667, 0.8333, 0.1792], ["N", 0.5, 0.0, 0.1792], ["N", 0.6667, 0.3333, 0.1792], ["N", 0.8333, 0.6667, 0.1792], ["N", 0.8333, 0.1667, 0.1792], ["Ga", 0.0, 0.5, 0.2208], ["Ga", 0.1667, 0.8333, 0.2208], ["Ga", 0.0, 0.0, 0.2208], ["Ga", 0.1667, 0.3333, 0.2208], ["Ga", 0.3333, 0.6667, 0.2208], ["Ga", 0.3333, 0.1667, 0.2208], ["Ga", 0.5, 0.5, 0.2208], ["Ga", 0.6667, 0.8333, 0.2208], ["Ga", 0.5, 0.0, 0.2208], ["Ga", 0.6667, 0.3333, 0.2208], ["Ga", 0.8333, 0.6667, 0.2208], ["Ga", 0.8333, 0.1667, 0.2208], ["N", 0.1667, 0.6667, 0.2344], ["N", 0.3333, 1.0, 0.2344], ["N", 0.1667, 0.1667, 0.2344], ["N", 0.3333, 0.5, 0.2344], ["N", 0.5, 0.8333, 0.2344], ["N", 0.5, 0.3333, 0.2344], ["N", 0.6667, 0.6667, 0.2344], ["N", 0.8333, 1.0, 0.2344], ["N", 0.6667, 0.1667, 0.2344], ["N", 0.8333, 0.5, 0.2344], ["N", 0.0, 0.8333, 0.2344], ["N", 1.0, 0.3333, 0.2344], ["H", 0.3333, 1.0, 0.2561], ["H", 0.1667, 0.1667, 0.2561], ["H", 0.3333, 0.5, 0.2561], ["H", 0.5, 0.8333, 0.2561], ["H", 0.6667, 0.6667, 0.2561], ["H", 0.6667, 0.1667, 0.2561], ["H", 0.8333, 0.5, 0.2561], ["H", 0.0, 0.8333, 0.2561], ["H", 1.0, 0.3333, 0.2561], ["Nb", 0.0326, 0.3802, 0.9379], ["Nb", 0.8256, 0.1003, 0.8918], ["O", 0.5192, 0.3508, 0.6841], ["O", 0.8187, 0.8702, 0.7386], ["O", 0.6887, 0.6895, 0.9077], ["N", 0.6405, 0.9053, 0.6885], ["N", 0.3705, 0.7317, 0.8504], ["N", 0.5393, 0.5961, 0.8522], ["O", 0.5033, 0.1266, 0.9094], ["N", 0.8634, 0.2784, 0.9108], ["Sc", 0.2486, 0.5852, 0.8873], ["Sc", 0.306, 0.33, 0.9346], ["N", 0.2183, 0.4473, 0.8491], ["O", 0.5259, 0.001, 0.9616], ["O", 0.4824, 0.7793, 0.7399], ["O", 0.4873, 0.7306, 0.7953], ["O", 0.2113, 0.4287, 0.9142], ["O", 0.8181, 0.5364, 0.9062], ["O", 0.7099, 0.6767, 0.683], ["Sc", 0.7963, 0.2934, 0.6612], ["O", 0.6555, 0.3223, 0.6358], ["Nb", 0.0565, 0.3976, 0.8303], ["O", 0.6662, 0.3416, 0.9587], ["O", 0.1374, 0.8566, 0.8427], ["O", 0.2706, 0.0595, 0.681], ["O", 0.5392, 0.506, 0.6357], ["Sc", 0.0942, 0.3541, 0.7177], ["O", 0.8047, 0.4671, 0.6805], ["O", 0.0489, 0.8548, 0.9094], ["Sc", 0.6771, 0.1767, 0.9388], ["Nb", 0.6562, 0.4956, 0.9387], ["O", 0.8282, 0.6415, 0.6336], ["O", 0.0071, 0.4841, 0.6343], ["N", 0.7121, 0.0665, 0.8035], ["O", 0.2041, 0.1391, 0.9116], ["O", 0.1588, 0.8383, 0.9591], ["Nb", 0.6785, 0.2211, 0.8216], ["N", 0.3173, 0.1348, 0.8613], ["O", 0.3733, 0.8527, 0.6906], ["Sc", 0.0023, 0.6655, 0.9317], ["N", 0.9488, 0.4081, 0.7428], ["O", 0.2464, 0.3317, 0.6952], ["N", 0.1809, 0.832, 0.6387], ["O", 0.349, 0.4392, 0.7954], ["Sc", 0.2106, 0.2492, 0.7842], ["N", 0.1504, 0.7016, 0.7434], ["N", 0.4982, 0.4765, 0.9573], ["Nb", 0.2905, 0.6941, 0.7231], ["N", 0.3465, 0.2353, 0.7477], ["O", 0.9614, 0.6477, 0.7927], ["N", 0.0189, 0.5115, 0.9595], ["Sc", 0.3243, 0.0199, 0.8268], ["N", 0.8232, 0.6592, 0.956], ["O", 0.1465, 0.5164, 0.7953], ["O", 0.253, 0.5158, 0.7416], ["O", 0.0026, 0.0222, 0.6357], ["Sc", 0.1686, 0.1571, 0.6605], ["Nb", 0.8627, 0.0705, 0.8304], ["Nb", 0.6901, 0.5356, 0.6594], ["O", 0.0001, 0.9813, 0.9612], ["O", 0.4177, 0.7594, 0.906], ["Nb", 0.9935, 0.0124, 0.7287], ["O", 0.826, 0.6481, 0.8512], ["O", 0.6475, 0.9981, 0.9117], ["O", 0.2366, 0.0897, 0.7952], ["Nb", 0.2004, 0.8624, 0.6759], ["O", 0.0367, 0.1899, 0.748], ["N", 0.5171, 0.5416, 0.7294], ["Sc", 0.8804, 0.4319, 0.8826], ["Sc", 0.9718, 0.5437, 0.7039], ["N", 0.5358, 0.4013, 0.899], ["O", 0.0304, 0.7397, 0.6927], ["O", 0.8509, 0.2094, 0.9615], ["O", 0.5164, 0.0643, 0.8493], ["N", 0.9267, 0.0238, 0.903], ["Sc", 0.4943, 0.8423, 0.6542], ["Nb", 0.9871, 0.6822, 0.8326], ["O", 0.3172, 0.643, 0.637], ["Sc", 0.8321, 0.8457, 0.9336], ["Nb", 0.5093, 0.8343, 0.9427], ["Nb", 0.3071, 0.0504, 0.7588], ["O", 0.6594, 0.8472, 0.634], ["O", 0.826, 0.1533, 0.6371], ["Nb", 0.4156, 0.3632, 0.7146], ["O", 0.33, 0.1878, 0.6337], ["N", 0.1851, 0.5791, 0.6915], ["Nb", 0.4927, 0.2196, 0.8785], ["O", 0.5436, 0.2167, 0.8013], ["O", 0.6957, 0.0714, 0.7456], ["Sc", 0.8596, 0.2126, 0.7702], ["N", 0.3053, 0.1607, 0.9618], ["O", 0.7136, 0.9623, 0.8587], ["N", 0.666, 0.8335, 0.9579], ["N", 0.9895, 0.0576, 0.6918], ["Sc", 0.5321, 0.9232, 0.778], ["O", 0.8477, 0.3482, 0.7999], ["O", 0.3601, 0.7001, 0.963], ["Sc", 0.6505, 0.7535, 0.7145], ["Nb", 0.1506, 0.4847, 0.6544], ["Sc", 0.4293, 0.581, 0.7649], ["Nb", 0.6574, 0.5731, 0.8769], ["Sc", 0.8248, 0.9897, 0.658], ["O", 0.9824, 0.3516, 0.6826], ["Nb", 0.5812, 0.018, 0.7112], ["O", 0.3686, 0.9471, 0.7888], ["O", 0.4917, 0.006, 0.6363], ["O", 0.0686, 0.5529, 0.9052], ["Sc", 0.4734, 0.1723, 0.6585], ["Sc", 0.0969, 0.0061, 0.8778], ["O", 0.4247, 0.0089, 0.7361], ["Nb", 0.4001, 0.6056, 0.8303], ["O", 0.1464, 0.3192, 0.9617], ["O", 0.1308, 0.96, 0.7402], ["N", 0.6277, 0.1619, 0.687], ["O", 0.0136, 0.2208, 0.8027], ["Nb", 0.0392, 0.5544, 0.7701], ["N", 0.0154, 0.5391, 0.8468], ["O", 0.9746, 0.9979, 0.8411], ["N", 0.9014, 0.2306, 0.8532], ["Nb", 0.168, 0.0101, 0.9427], ["O", 0.6865, 0.3318, 0.857], ["O", 0.1672, 0.3352, 0.6374], ["Sc", 0.515, 0.9007, 0.8724]]}, "definitions": "The barrier for holes is the channel's valence edge less the insulator's, and that for electrons is the insulator's conduction edge less the channel's. By our own rule, the glass's valence edge passes over one filled level for every 20 anions, which in oxides usually puts it 0.2 to 0.7 eV under the highest, and with nitrogen can put it further. Its conduction edge passes over up to as many empty levels that are spread over fewer than ten atoms.", "notes_on_the_results": {"known_limit": "Against 12 measured cases on GaN and SiC, ten of this method's conduction edges were within about 0.8 eV, as often high as low. MgO's was about 3 eV too low, and that of an oxide of Al and Ti 1.5 eV too high. So a change in the barrier for electrons between insulators was no better than predicting none. "}, "run_times": ["r²SCAN and HSE06 on the channel's crystal (4 atoms): 11 s on 16 vCPUs (Intel Xeon).", "melt, quench and vibrations of the glass with PET-MAD, 6 runs (104 atoms): 2,026 to 2,110 s each on 4 vCPUs (AMD EPYC).", "r²SCAN relaxation of the glass in the DFT code, 6 runs (104 atoms): 178 to 397 s each on 16 vCPUs (AMD EPYC, Intel Xeon).", "levels of the glass in the DFT code, once with HSE06 and twice with dielectric-dependent PBE0, 6 runs (104 atoms): 234 to 403 s each on 16 vCPUs (AMD EPYC, Intel Xeon).", "melt and quench of the insulator on the channel with PET-MAD, 10 runs (291 atoms): 826 to 1,740 s each on 16 vCPUs (AMD EPYC, Intel Xeon).", "r²SCAN relaxation of the stack in the DFT code, 10 runs (381 atoms): 379 to 736 s each on 16 vCPUs (AMD EPYC, Intel Xeon)."]}